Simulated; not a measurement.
{"formula": "Y3RuSn3", "space_group": "C2/m", "property": "relaxed structure and formation energy", "method": {"name": "r²SCAN", "program": "dft", "known_error": "On alloys and other crystals with few anions or none in our tests, it missed measured formation enthalpies by 0.05 eV per atom and volumes by 1.5% on average. Its competing phases and elements may have used any of our builds. Put on one zero, their energies agreed within 0.13 meV per atom in nine of ten, but about one magnetic run in fifty ended in another state."}, "notes": ["A learned potential took the relaxation's first steps, and DFT finished it. No distortion of lower symmetry was looked for, except any that an order of spins or orbitals brings, so the crystal may be unstable against one.", "The values with spin–orbit coupling rest on a further run, with no atom moved and the spins started along c. All the others leave it out.", "The hull is built from a list of measured and predicted phases of these elements, in the same method. Most of those were relaxed by a learned potential and then loosely by DFT, which in a few left the potential's cell as it was.", "In our tests the cohesive energies of 22 transition metals missed by 0.4 eV per atom on average, and a compound carries its elements' errors in proportion.", "The states at the Fermi level are averaged over about 0.1 eV.", "A label such as Y1 counts that element's sites, in the structure's order.", "The formation energy is relative to hcp Y (ferromagnetic in r²SCAN, unlike the real metal; the moments lower that metal by about 40 meV per Y atom), hcp Ru and grey Sn.", "Our list of phases has no other structure of this formula, so none was compared.", "r²SCAN puts grey tin, the reference for Sn, about 0.1 eV per atom too far below white tin, the metal (against the real difference in Mehl et al., arXiv:2010.07168). So a metal's formation energy can be about 0.1 eV too high for each Sn atom, as our fit to measured intermetallics also finds, with a wide scatter. That changes its energy above the hull only where elemental Sn is a competing phase."], "caution": "Some of these results are doubtful; see the notes after them.", "structure": {"cell": {"a": 11.139, "b": 4.441, "c": 15.002, "beta": 108.68}, "sites": [["Y", "4i", 0.0216, 0, 0.3822], ["Y", "4i", 0.1009, 0, 0.9225], ["Y", "4i", 0.2361, 0, 0.2419], ["Ru", "4i", 0.2596, 0, 0.6163], ["Sn", "4i", 0.3506, 0, 0.4638], ["Sn", "4i", 0.3756, 0, 0.923], ["Sn", "4i", 0.4776, 0, 0.7652]], "relaxed_in": "r²SCAN", "before_relaxation": {"source": "a calculated one from the Alexandria database", "space_group": "C2/m", "cell": {"a": 11.171, "b": 4.443, "c": 15.06, "beta": 108.7}, "sites": [["Y", "4i", 0.0195, 0, 0.3812], ["Y", "4i", 0.101, 0, 0.9228], ["Y", "4i", 0.2348, 0, 0.2415], ["Ru", "4i", 0.2606, 0, 0.6174], ["Sn", "4i", 0.3514, 0, 0.4645], ["Sn", "4i", 0.375, 0, 0.9232], ["Sn", "4i", 0.4805, 0, 0.7662]]}}, "values": {"formation_energy_eV_per_atom": -0.73, "energy_above_hull_meV_per_atom": 24, "cohesive_energy_eV_per_atom": 4.79, "band_gap_eV": 0.0, "states_at_fermi_level_per_eV_per_atom": 0.63, "unenhanced_sommerfeld_coefficient_mJ_per_K2_per_mol_of_atoms": 1.49, "density_g_per_cm3": 6.84, "volume_Å3_per_atom": 25.11, "magnetic_order": "ferromagnetic", "kind_of_order_is_decided_in_this_method": false, "net_moment_μB_per_formula_unit": 0.38, "formation_energy_with_spin_orbit_eV_per_atom": -0.732, "band_gap_with_spin_orbit_eV": 0.0, "states_at_fermi_level_with_spin_orbit_per_eV_per_atom": 0.64, "dimensions_of_bonding": 3, "is_polar": false, "nearest_neighbours_Å": {"Ru–Sn": 2.63, "Sn–Sn": 2.94, "Y–Sn": 3.06, "Y–Ru": 3.07}, "neighbours": {"Y1": "7 Sn at 3.14 to 3.47 Å, 4 Ru (1 at 3.14, 2 at 3.29 and 1 at 3.66 Å) and 2 Y at 3.65 and 3.72 Å", "Y2": "7 Sn at 3.06 to 3.35 Å", "Y3": "2 Ru at 3.07 Å, 6 Sn at 3.16 to 3.26 Å and 1 Y at 3.65 Å", "Ru": "4 Sn (2 at 2.63, 1 at 2.72 and 1 at 2.78 Å) and 5 Y (2 at 3.07, 1 at 3.14 and 2 at 3.29 Å)", "Sn1": "3 Ru (2 at 2.63 and 1 at 2.78 Å), 1 Sn at 3.15 Å and 6 Y at 3.16 to 3.47 Å", "Sn2": "2 Sn at 2.94 and 2.99 Å and 7 Y at 3.06 to 3.35 Å", "Sn3": "1 Ru at 2.72 Å, 1 Sn at 2.94 Å and 7 Y at 3.14 to 3.23 Å"}, "lowest_mixture_of_other_formulas": [{"formula": "YSn", "space_group": "Cmcm", "share_of_atoms": 0.571, "formation_energy_eV_per_atom": -0.853, "structure_is_by_analogy": true}, {"formula": "YRuSn", "space_group": "P4/nmm", "share_of_atoms": 0.429, "formation_energy_eV_per_atom": -0.623, "structure_is_from": "Alexandria"}], "energy_above_that_mixture_meV_per_atom": 24}, "notes_on_the_results": {"notes": ["The magnetic order is undecided, since the lowest states are too close to rank with confidence. DFT often gives a metal weak moments that the real one lacks, so this one's may not be real."]}, "run_times": {"relaxation_and_ground_state": ["The learned potential PET-MAD, first guess at the structure, which DFT may not use (14 atoms): 19 s on 4 vCPUs (AMD EPYC).", "r²SCAN single point (14 atoms, 36 k-points, spin-polarised): 33 s on 4 vCPUs (AMD EPYC).", "r²SCAN single point, 12 runs: from 7 s (14 atoms, 120 k-points, light settings) to 3.1 min (28 atoms, 60 k-points, spin-polarised, light settings) on 16 vCPUs (AMD EPYC), summing to 8.5 min.", "r²SCAN relaxation, 2 runs (14 atoms, 120 k-points, 7 steps): 20 s and 57 s (spin-polarised) on 16 vCPUs (AMD EPYC).", "r²SCAN single point with band energies (14 atoms, 288 k-points, bands at 215 k-points, spin-polarised): 97 s on 16 vCPUs (AMD EPYC).", "r²SCAN single point with density of states (14 atoms, 98 k-points, 784-point k-mesh for the density of states, spin-polarised): 37 s on 16 vCPUs (AMD EPYC).", "r²SCAN+SOC single point with density of states (14 atoms, 98 k-points, 784-point k-mesh for the density of states): 2.7 min on 16 vCPUs (AMD EPYC).", "Together these used 4.0 vCPU-hours."]}}